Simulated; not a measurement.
{"formula": "KTeF5", "space_group": "Pbcm", "property": "orbital make-up of the electronic states", "method": {"name": "r²SCAN, with Löwdin's projections of the states", "program": "our DFT code", "known_error": "In our tests on 61 crystals, our DFT code and VASP agreed within 0.05 eV on a centre and 1 point on a share nine times in ten, but another choice of orbitals often changes a share by 10 to 60% of itself, and typically moves a centre by 0.1 eV, or by 0.3 for an early metal's d and 0.7 for a metal's p."}, "notes": ["Our DFT code projects the states on free atoms' orbitals, made orthogonal by Löwdin's method, and our own script averages over energy, so counts and shares are approximate.", "A shell's centre is the mean energy of the middle 80% of its filled states, over all its element's atoms, and its marks are the means around their 10% and 90% points. Its count includes its share of the bonds, so a formally empty shell has one too.", "What a shell has below the lowest energy that is counted, as in the 2s bands of N, O and F, is left out, so its count can be short.", "Energies are from the valence-band top, and states are counted down to −12 eV, or −17 for K 3p and Te 5s. A shell may have gaps between its marks, so its centre is a mean and needn't be a level. Weight in a distant band can pull a mark far out, and the centre too.", "The shares of the highest filled and the lowest empty state are means over any states that are degenerate with them. Those within 0.3 eV can differ, since a flatter band nearby can outweigh that state.", "The rest of the states lies in shells that aren't named, such as most elements' outer s, or in no orbital, as between the atoms. At the lowest empty state it is so large that the named shells are a poor description. Most metals' empty p shells aren't projected on, so their neighbours' counts and shares take in part of that weight.", "These states are calculated without spin–orbit coupling, which would split Te 5p.", "The remaining notes are on the crystal's structure and ground state.", "The gap of a halide in r²SCAN is typically 25 to 35% too narrow, by our tests."], "values": {"filled_shells": {"K 3p": {"electrons_per_atom": 6.0, "centre_eV": -10.04, "lower_mark_eV": -10.2, "upper_mark_eV": -9.8}, "Te 5s": {"electrons_per_atom": 1.5, "centre_eV": -7.38, "lower_mark_eV": -10.2, "upper_mark_eV": -0.2}, "Te 5p": {"electrons_per_atom": 1.5, "centre_eV": -4.25, "lower_mark_eV": -5.3, "upper_mark_eV": -0.3}, "F 2p": {"electrons_per_atom": 5.6, "centre_eV": -2.81, "lower_mark_eV": -5.2, "upper_mark_eV": -1.5}}, "shares_within_0.3_eV_of_the_valence_band_top_percent": {"F 2p": 61, "Te 5s": 21, "Te 5p": 15, "the rest": 2}, "shares_within_0.3_eV_of_the_conduction_band_bottom_percent": {"Te 5p": 53, "F 2p": 19, "Te 5s": 3, "the rest": 26}, "shares_of_the_highest_filled_state_percent": {"F 2p": 61, "Te 5s": 22, "Te 5p": 15, "the rest": 2}, "shares_of_the_lowest_empty_state_percent": {"Te 5p": 46, "F 2p": 14, "the rest": 40}}, "structure": {"cell": {"a": 4.665, "b": 9.184, "c": 11.32}, "sites": [["K", "4c", 0.0071, 0.25, 0], ["Te", "4d", 0.3809, 0.0609, 0.25], ["F", "4d", 0.0968, 0.2089, 0.25], ["F", "8e", 0.1161, 0.512, 0.6268], ["F", "8e", 0.4717, 0.693, 0.1259]], "relaxed_in": "r²SCAN", "starting_structure": "a measured one from the Crystallography Open Database"}, "ground_state": {"method": "r²SCAN", "program": "our DFT code", "energy_above_hull_meV_per_atom": 0, "magnetic_order": "none"}, "notes_on_the_results": {"notes": ["The highest energy at which K 3p holds most of the states is −10.00 eV, and the next band begins 0.15 eV above that."]}, "run_times": {"this_property": ["Our DFT code, r²SCAN single point with density of states (28 atoms, 54 k-points, 360-point k-mesh for the density of states): 42 s on 16 vCPUs (AMD EPYC)."]}}